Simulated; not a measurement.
{"formula": "CrNi3Pd4", "space_group": "C2/m", "property": "Bader charges", "method": {"name": "r²SCAN, with Bader's analysis of the density", "program": "our DFT code", "known_error": "In our tests on over 100 crystals, our DFT code's and VASP's mean charges of an element differed by 0.01 e in the median, and by about 0.3 e at most, in perchlorates, where our DFT code's match a calculation with all the electrons."}, "notes": ["Sites are numbered by element in the order of the structure's list, and are given only where an element's atoms differ by 0.05 e or more.", "A Bader charge is not an oxidation state: in a salt it's usually smaller, and in an alloy it also counts how the atoms share the space.", "Our own script averages the atoms' charges, and gives any maximum of the density on a bond between two like atoms of a non-metal or metalloid to those atoms.", "Electrons between the atoms, as in an electride, count as an atom's unless the density has a maximum there.", "The remaining notes are on the crystal's structure and ground state.", "r²SCAN puts the magnetic metals Cr, Fe and Co too low in energy beside many of their compounds, so one that has been made can seem unstable, most of all where that element is among its competing phases.", "r²SCAN can give a metal moments that are too large, or that the real one lacks, and can choose the wrong order."], "values": {"mean_charges_e": {"Cr": 0.99, "Ni": 0.2, "Pd": -0.4}, "charges_of_unlike_sites_e": {"Ni1": 0.27, "Ni2": 0.17, "Pd1": -0.46, "Pd2": -0.34}, "mean_basin_volumes_Å3": {"Cr": 10.3, "Ni": 11.3, "Pd": 15.7}}, "structure": {"cell": {"a": 8.14, "b": 3.867, "c": 7.705, "beta": 118.33}, "sites": [["Cr", "2a", 0, 0, 0], ["Ni", "2c", 0, 0, 0.5], ["Ni", "4i", 0.4987, 0, 0.2539], ["Pd", "4i", 0.2494, 0, 0.8726], ["Pd", "4i", 0.2511, 0, 0.3792]], "relaxed_in": "r²SCAN", "starting_structure": "a calculated one from the Alexandria database"}, "ground_state": {"method": "r²SCAN", "program": "our DFT code", "energy_above_hull_meV_per_atom": 89, "magnetic_order": "ferrimagnetic"}, "run_times": {"this_property": ["Our DFT code, r²SCAN single point with Bader charges (8 atoms, 882 k-points, spin-polarised): 9.5 min on 16 vCPUs (AMD EPYC)."]}}